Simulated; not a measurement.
{"formula": "C14H12Cl2O2", "space_group": "P-1", "property": "Bader charges", "method": {"name": "r²SCAN+rVV10, with Bader's analysis of the density", "program": "our DFT code", "known_error": "In our tests on over 100 crystals, our DFT code's and VASP's mean charges of an element differed by 0.01 e in the median, and by about 0.3 e at most, in perchlorates, where our DFT code's match a calculation with all the electrons."}, "notes": ["Sites are numbered by element in the order of the structure's list, and are given only where an element's atoms differ by 0.05 e or more.", "A Bader charge is not an oxidation state: in a salt it's usually smaller, and in an alloy it also counts how the atoms share the space.", "Our own script averages the atoms' charges, and gives any maximum of the density on a bond between two like atoms of a non-metal or metalloid to those atoms.", "The remaining notes are on the crystal's structure and ground state.", "In a crystal of molecules, the gap in r²SCAN+rVV10 was typically 35 to 45% narrower than by G₀W₀ in our tests."], "values": {"mean_charges_e": {"C": 0.15, "H": 0.07, "O": -1.17, "Cl": -0.28}, "charges_of_unlike_sites_e": {"C1": 1.0, "C2": -0.02, "C3": 0.0, "C4": 0.01, "C5": -0.01, "C6": -0.02, "C7": 0.52, "C8": 0.01, "C9": 0.02, "C10": -0.03, "C11": 0.09, "C12": 0.04, "C13": 0.43, "C14": 0.04, "H1": 0.07, "H2": 0.06, "H3": 0.12, "H4": 0.05, "H5": 0.08, "H6": 0.07, "H7": 0.04, "H8": 0.06, "H9": 0.08, "H10": 0.06, "H11": 0.05, "H12": 0.09, "Cl1": -0.33, "Cl2": -0.24}, "mean_basin_volumes_Å3": {"C": 9.3, "H": 6.2, "O": 16.1, "Cl": 28.4}}, "structure": {"cell": {"a": 4.277, "b": 9.912, "c": 14.514, "alpha": 88.74, "beta": 87.68, "gamma": 78.28}, "sites": [["C", "2i", 0.0194, 0.2865, 0.439], ["C", "2i", 0.0152, 1.0041, 0.8547], ["C", "2i", 0.0624, 0.1903, 0.2769], ["C", "2i", 0.1146, 0.291, 0.3411], ["C", "2i", 0.092, 0.9186, 0.6977], ["C", "2i", 0.137, 0.0999, 0.1197], ["C", "2i", 0.129, 0.0135, 0.7624], ["C", "2i", 0.1798, 0.1996, 0.1839], ["C", "2i", 0.2732, 0.3939, 0.3092], ["C", "2i", 0.3397, 0.3053, 0.1574], ["C", "2i", 0.3464, 0.6518, 0.1612], ["C", "2i", 0.389, 0.404, 0.2178], ["C", "2i", 0.3657, 0.1433, 0.6498], ["C", "2i", 0.4395, 0.4849, 0.8145], ["H", "2i", 0.0474, 0.0818, 0.9028], ["H", "2i", 0.1383, 0.3483, 0.4832], ["H", "2i", 0.1815, 0.9251, 0.6277], ["H", "2i", 0.2306, 0.1078, 0.0497], ["H", "2i", 0.1602, 0.6871, 0.2136], ["H", "2i", 0.1577, 0.1606, 0.6065], ["H", "2i", 0.2852, 0.4634, 0.7607], ["H", "2i", 0.2846, 0.5208, 0.8741], ["H", "2i", 0.43, 0.3095, 0.0865], ["H", "2i", 0.4701, 0.2346, 0.6495], ["H", "2i", 0.4549, 0.9437, 0.3757], ["H", "2i", 0.4859, 0.731, 0.1479], ["O", "2i", 0.17, 0.7786, 0.526], ["O", "2i", 0.2723, 0.1211, 0.7438], ["Cl", "2i", 0.1392, 0.64, 0.0561], ["Cl", "2i", 0.3226, 0.5233, 0.3837]], "relaxed_in": "r²SCAN+rVV10", "starting_structure": "a measured one from the Crystallography Open Database"}, "ground_state": {"method": "r²SCAN+rVV10", "program": "our DFT code", "energy_above_hull_meV_per_atom": 218, "magnetic_order": "none"}, "notes_on_the_results": {"notes": ["The basins leave out 2% of the cell, where the density is under 0.001 electrons per bohr³.", "The remaining notes are on the crystal's structure and ground state.", "Its volume ends 7% smaller than in the measured structure from which it began. The calculation leaves out thermal and zero-point expansion."]}, "run_times": {"this_property": ["Our DFT code, r²SCAN+rVV10 single point with Bader charges (60 atoms, 72 k-points): 39 s on 16 vCPUs (AMD EPYC)."]}}